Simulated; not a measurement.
{"material": "V on Ga₂AsP(001)", "family": "semiconductors under one contact", "design": {"semiconductor": "Ga2AsP", "face": "(001)", "contact": "V"}, "name": "V on Ga₂AsP(001)", "semiconductor": "Ga2AsP", "semiconductor_face": "(001)", "contact": "V", "contact_structure": "bcc", "contact_space_group": "Im-3m", "spin": "none, so any magnetic order is left out", "terminating_element": null, "segregated_element": null, "method": "Periodic cells of alternating semiconductor and contact, each with two interfaces and its own orientation of the contact, which takes the strain. The learned potential PET-MAD chose each cell's endings and arrangement. Our DFT code then relaxed all but the semiconductor's middle in r²SCAN (PAW, 480 eV). A barrier joins r²SCAN's Fermi level to the bulk's HSE06 band edges through the electrostatic potential in that middle, with spin–orbit coupling in the valence edge. It and the interface energy are means of the cell's two interfaces. The interface energy is against the bulk semiconductor and the strained contact, whose strain energy is the learned potential's, at the chemical potentials given, which are in the middle of any range that is left free, and against the pure element for any added atoms. That with no reservoir has each cell at the potentials that favour it least, of those that the two crystals allow with the difference between the two mixed elements held as given. A relaxation has settled once its forces are under 0.12 eV/Å and the next step promises under 0.03 eV, or once they are under 0.35 eV/Å and two steps have gained under 0.03 eV.", "check_against_measurements": {"summary": "The calculated electron barriers were compared with 84 published values, for cleanly laid metals and a few silicides on 16 semiconductors, and their difference between two semiconductors under one contact was 0.42 eV off (root mean square), or 0.38 eV without two partly finished cases. Diamond, SiC, GaN and ZnO were then set aside, as their barriers had been 0.6 to 1.2 eV off in separate checks of changing the contact, and on the other eleven it was 0.30 eV off, against 0.58 eV for predicting none, with barriers that were 0.16 eV too low on average, and nearly 0.4 eV on ZnS, ZnTe and CdTe. The difference between two contacts on one III–V crystal was worse than predicting none, and so was that between two nitrides or other such compounds on Si or Ge. On Ge, counting a later comparison, six of the seven contacts that were calculated under 0.35 eV measure 0.49 to 0.60. The ordered alloys, InAs, GaSb, AlSb, AlP, BP, BAs, BeTe, CdSe, the polar faces of CdS, compound contacts on any of these but Si and Ge, hole barriers, interface energies and the effect of changing the face are unchecked.", "properties": {"electron barrier": {"bar": "missed, with an error in a change of 0.42 eV, against a bar of 0.40 and 1.50 for predicting no change, once two partly finished cases are counted", "least_change_taken_as_resolved": "0.45 eV"}}, "failed": {"a barrier's change between two contacts on one III–V crystal": "an error in a change of 0.22 eV, against a bar of 0.40 and 0.17 for predicting no change", "a barrier's change between two nitrides or other such compounds on Si or Ge": "an error in a change of 0.36 eV, against a bar of 0.40 and 0.26 for predicting no change"}}, "notes": ["arsenic's chemical potential is against its layers as r²SCAN relaxed them, which lie much further apart than in grey arsenic", "every interface is clean and at 0 K; the search lets the outer 3 to 4 Å of each crystal mix, which for a reactive metal can take up most or all of the contact, as that may be only 11 Å thick", "the search is short and can miss the lowest arrangement, and the barriers have no image lowering or band bending", "the k-mesh is shifted to leave out the zone's centre, so states at a band's very edge aren't sampled; a negative barrier means that the Fermi level lies in the band, and its size is rough", "VASP supplied the band edges' small steps from the k-mesh to the true extrema, and the spin–orbit shift", "the two mixed elements' chemical potentials differ as the energies of formation of GaAs and GaP do, or as nearly as the contact allows", "Ga₂AsP is an ordered crystal, which stands for the alloy with equal parts"], "caution": "Some of these results are doubtful; see the notes after them.", "electron_barrier_eV": 1.11, "hole_barrier_eV": 0.7, "hse06_band_gap_eV": 1.81, "interface_energy_J_per_m2": -0.07, "interface_energy_with_no_reservoir_J_per_m2": 0.18, "values_are": "means over the cells", "cells_without_a_result": 0, "barrier_standard_error_eV": 0.08, "barrier_standard_error_is": "from the difference between a cell's two interfaces", "chemical_potentials_against_the_elements_eV": {"Ga": -0.44, "As": -0.44, "P": -0.59, "V": 0.0}, "cells": [{"contact_face": "(100)", "contact_strains_percent": [4.2, 4.2], "area_angstrom2": 77.2, "formula": "As21Ga42P27V72", "electron_barrier_eV": 1.15, "hole_barrier_eV": 0.66, "interface_energy_J_per_m2": -0.28, "depth_of_the_deepest_atom_whose_bonding_differs_from_the_bulks_angstrom": 4.0, "k_mesh": [4, 4, 1], "largest_force_eV_per_angstrom": 0.051, "relaxation_settled": true, "thickest_mixed_layer_angstrom": 0.0, "contact_atoms": 72, "contact_atoms_over_3.6_angstrom_from_the_semiconductors": 40, "structure_from_the_learned_potential": {"lattice_angstrom": [[-7.861, 3.931, 0.0], [-3.93, -7.861, 0.0], [4.977, 0.676, 37.008]], "species": ["V", "V", "V", "V", "V", "V", "V", "V", "V", "V", "V", "V", "V", "V", "V", "V", "V", "V", "V", "V", "V", "V", "V", "V", "P", "P", "P", "P", "P", "P", "As", "Ga", "Ga", "Ga", "Ga", "Ga", "As", "As", "As", "As", "As", "Ga", "Ga", "Ga", "Ga", "Ga", "P", "P", "P", "P", "P", "Ga", "Ga", "Ga", "Ga", "Ga", "As", "As", "As", "As", "As", "Ga", "Ga", "Ga", "Ga", "Ga", "P", "P", "P", "P", "P", "Ga", "Ga", "Ga", "Ga", "Ga", "As", "As", "As", "As", "As", "Ga", "Ga", "Ga", "Ga", "Ga", "P", "P", "P", "P", "P", "Ga", "Ga", "Ga", "Ga", "Ga", "As", "As", "As", "As", "As", "Ga", "Ga", "Ga", "Ga", "Ga", "Ga", "Ga", "P", "P", "P", "P", "P", "P", "V", "V", "V", "V", "V", "V", "V", "V", "V", "V", "V", "V", "V", "V", "V", "V", "V", "V", "V", "V", "V", "V", "V", "V", "V", "V", "V", "V", "V", "V", "V", "V", "V", "V", "V", "V", "V", "V", "V", "V", "V", "V", "V", "V", "V", "V", "V", "V"], "cartesian_positions_angstrom": [[-5.916, 2.264, -16.875], [-1.942, 0.278, -16.866], [-8.841, 1.273, -16.859], [-6.868, -4.599, -16.858], [-10.8, -2.656, -16.843], [-7.858, -1.675, -16.837], [-4.917, -0.716, -16.826], [-3.923, -3.636, -16.809], [-3.926, 1.264, -15.545], [-4.907, -5.595, -15.468], [-6.885, 0.268, -15.44], [-8.835, -3.622, -15.435], [-2.937, -1.671, -15.421], [-9.813, -0.69, -15.392], [-7.861, 3.241, -15.369], [-5.896, -2.655, -15.339], [-5.895, 2.248, -14.006], [-8.845, 1.253, -13.977], [-1.959, 0.315, -13.962], [-10.799, -2.614, -13.924], [-6.88, -4.618, -13.926], [-7.869, -1.664, -13.908], [-4.886, -0.694, -13.816], [-3.902, -3.64, -13.779], [-3.938, 1.321, -13.156], [-4.918, -5.655, -13.041], [-6.842, 0.362, -12.981], [-2.825, -1.64, -12.973], [-8.957, -3.687, -12.972], [-9.805, -0.671, -12.87], [-5.901, -2.683, -12.652], [-7.826, 3.236, -12.352], [-4.114, -0.206, -11.195], [-3.847, -4.104, -11.099], [-8.127, -0.088, -11.036], [-7.639, -3.948, -11.034], [-7.925, 2.084, -9.951], [-3.905, -6.183, -9.843], [-3.883, 1.842, -9.754], [-3.929, -2.072, -9.658], [-7.878, -2.011, -9.603], [-5.943, 1.99, -8.407], [-5.789, -5.916, -8.332], [-1.924, -1.912, -8.315], [-9.945, -1.968, -8.277], [-5.878, -1.961, -8.211], [-9.837, -3.952, -6.966], [-1.954, -3.906, -6.972], [-5.898, -3.961, -6.949], [-5.905, 0.048, -6.973], [-1.956, 0.012, -6.944], [-7.861, -3.931, -5.61], [-7.861, 0.0, -5.61], [-3.93, -3.931, -5.61], [-3.93, 0.0, -5.61], [0.0, 0.0, -5.61], [-7.861, -1.965, -4.171], [-7.861, 1.965, -4.171], [-3.93, -1.965, -4.171], [-3.93, 1.965, -4.171], [-3.93, -5.896, -4.171], [-9.826, -1.965, -2.731], [-1.965, -1.965, -2.731], [-5.896, -1.965, -2.731], [-5.896, 1.965, -2.731], [-5.896, -5.896, -2.731], [-9.826, -3.931, -1.39], [-1.965, -3.931, -1.39], [-5.896, -3.931, -1.39], [-5.896, 0.0, -1.39], [-1.965, 0.0, -1.39], [-7.861, -3.931, -0.048], [-7.861, 0.0, -0.048], [-3.93, -3.931, -0.048], [-3.93, 0.0, -0.048], [0.0, 0.0, -0.048], [-7.861, -1.965, 1.39], [-7.861, 1.965, 1.39], [-3.93, -1.965, 1.39], [-3.93, 1.965, 1.39], [-3.93, -5.896, 1.39], [-9.826, -1.965, 2.83], [-1.965, -1.965, 2.83], [-5.896, -1.965, 2.83], [-5.896, 1.965, 2.83], [-5.896, -5.896, 2.83], [-9.826, -3.931, 4.172], [-1.965, -3.931, 4.172], [-5.896, -3.931, 4.172], [-5.896, 0.0, 4.172], [-1.965, 0.0, 4.172], [-7.861, -3.931, 5.513], [-7.861, 0.0, 5.513], [-3.93, -3.931, 5.513], [-3.93, 0.0, 5.513], [0.0, 0.0, 5.513], [-7.818, -1.942, 6.963], [-7.808, 1.944, 6.97], [-3.902, -1.978, 7.015], [-3.945, 1.94, 6.977], [-3.965, -5.876, 6.94], [-1.891, -2.702, 8.264], [-9.809, -1.274, 8.162], [-5.933, -5.588, 8.378], [-5.862, 1.71, 8.471], [-5.873, -2.063, 8.477], [-2.872, -6.07, 10.212], [-6.681, -3.898, 10.041], [-4.887, 0.05, 10.301], [-5.832, 3.082, 10.428], [-1.841, 0.952, 10.435], [-0.959, -1.952, 10.425], [-3.92, -3.057, 10.567], [-7.818, -0.988, 10.562], [-1.894, -3.917, 11.415], [-2.936, -0.987, 11.318], [-6.827, 1.01, 11.317], [-5.801, -1.881, 11.312], [-3.857, 1.942, 11.391], [-4.805, -4.985, 11.532], [-8.692, -2.958, 11.497], [0.013, -0.096, 11.476], [-6.804, -3.939, 12.828], [-2.873, -5.912, 12.901], [-4.85, 0.012, 12.843], [-5.814, 2.92, 12.906], [-1.929, 0.964, 12.916], [-3.863, -2.95, 12.977], [-0.951, -1.995, 12.912], [-7.787, -0.965, 12.969], [-3.87, 1.958, 14.324], [-4.863, -4.93, 14.359], [-8.775, -2.974, 14.343], [-5.832, -1.969, 14.321], [-1.901, -3.941, 14.36], [-6.804, 0.982, 14.325], [-2.896, -0.979, 14.329], [0.061, -0.02, 14.358], [-3.869, -2.946, 15.809], [-0.918, -1.979, 15.819], [-1.912, 0.963, 15.808], [-2.883, -5.909, 15.815], [-7.785, -0.989, 15.808], [-4.852, -0.015, 15.794], [-5.834, 2.924, 15.807], [-6.816, -3.939, 15.795], [-4.857, -4.925, 17.242], [-1.897, -3.938, 17.254], [-2.885, -0.993, 17.258], [0.063, -0.02, 17.247], [-8.774, -2.968, 17.237], [-5.831, -1.977, 17.251], [-6.809, 0.969, 17.258], [-3.869, 1.95, 17.245], [-1.898, 0.96, 18.69], [-2.882, -5.917, 18.672], [-3.864, -2.958, 18.688], [-0.907, -1.979, 18.721], [-5.837, 2.926, 18.702], [-6.815, -3.945, 18.699], [-7.789, -0.991, 18.69], [-4.852, -0.013, 18.691]]}, "structure_relaxed_in_r2scan": {"lattice_angstrom": [[-7.861, 3.931, 0.0], [-3.93, -7.861, 0.0], [4.963, 0.692, 36.823]], "species": ["V", "V", "V", "V", "V", "V", "V", "V", "V", "V", "V", "V", "V", "V", "V", "V", "V", "V", "V", "V", "V", "V", "V", "V", "P", "P", "P", "P", "P", "P", "As", "Ga", "Ga", "Ga", "Ga", "Ga", "As", "As", "As", "As", "As", "Ga", "Ga", "Ga", "Ga", "Ga", "P", "P", "P", "P", "P", "Ga", "Ga", "Ga", "Ga", "Ga", "As", "As", "As", "As", "As", "Ga", "Ga", "Ga", "Ga", "Ga", "P", "P", "P", "P", "P", "Ga", "Ga", "Ga", "Ga", "Ga", "As", "As", "As", "As", "As", "Ga", "Ga", "Ga", "Ga", "Ga", "P", "P", "P", "P", "P", "Ga", "Ga", "Ga", "Ga", "Ga", "As", "As", "As", "As", "As", "Ga", "Ga", "Ga", "Ga", "Ga", "Ga", "Ga", "P", "P", "P", "P", "P", "P", "V", "V", "V", "V", "V", "V", "V", "V", "V", "V", "V", "V", "V", "V", "V", "V", "V", "V", "V", "V", "V", "V", "V", "V", "V", "V", "V", "V", "V", "V", "V", "V", "V", "V", "V", "V", "V", "V", "V", "V", "V", "V", "V", "V", "V", "V", "V", "V"], "cartesian_positions_angstrom": [[-5.91, 2.255, -16.844], [-1.924, 0.251, -16.856], [-8.829, 1.242, -16.799], [-6.847, -4.603, -16.848], [-10.774, -2.664, -16.799], [-7.843, -1.691, -16.783], [-4.911, -0.753, -16.773], [-3.908, -3.648, -16.757], [-3.899, 1.247, -15.556], [-4.888, -5.623, -15.456], [-6.874, 0.253, -15.395], [-8.825, -3.642, -15.393], [-2.907, -1.684, -15.393], [-9.796, -0.708, -15.352], [-7.84, 3.224, -15.355], [-5.884, -2.685, -15.306], [-5.866, 2.218, -14.017], [-8.811, 1.218, -13.982], [-1.943, 0.297, -13.988], [-10.774, -2.617, -13.916], [-6.845, -4.645, -13.951], [-7.83, -1.695, -13.88], [-4.858, -0.728, -13.741], [-3.877, -3.654, -13.717], [-3.901, 1.311, -13.157], [-4.904, -5.682, -13.022], [-6.803, 0.349, -12.925], [-2.777, -1.66, -12.931], [-8.953, -3.703, -12.934], [-9.792, -0.691, -12.795], [-5.888, -2.72, -12.599], [-7.779, 3.206, -12.436], [-4.248, -0.26, -11.195], [-3.857, -4.057, -11.069], [-8.15, -0.073, -11.019], [-7.699, -3.918, -10.988], [-7.935, 2.135, -9.988], [-3.905, -6.161, -9.838], [-3.886, 1.827, -9.778], [-3.939, -2.068, -9.604], [-7.884, -1.98, -9.573], [-5.947, 2.003, -8.421], [-5.795, -5.913, -8.335], [-1.905, -1.895, -8.306], [-9.96, -1.948, -8.254], [-5.89, -1.96, -8.176], [-9.838, -3.943, -6.965], [-1.949, -3.89, -6.959], [-5.906, -3.963, -6.938], [-5.907, 0.062, -6.967], [-1.957, 0.026, -6.938], [-7.861, -3.931, -5.61], [-7.861, 0.0, -5.61], [-3.93, -3.931, -5.61], [-3.93, 0.0, -5.61], [0.0, 0.0, -5.61], [-7.861, -1.965, -4.171], [-7.861, 1.965, -4.171], [-3.93, -1.965, -4.171], [-3.93, 1.965, -4.171], [-3.93, -5.896, -4.171], [-9.826, -1.965, -2.731], [-1.965, -1.965, -2.731], [-5.896, -1.965, -2.731], [-5.896, 1.965, -2.731], [-5.896, -5.896, -2.731], [-9.826, -3.931, -1.39], [-1.965, -3.931, -1.39], [-5.896, -3.931, -1.39], [-5.896, 0.0, -1.39], [-1.965, 0.0, -1.39], [-7.861, -3.931, -0.048], [-7.861, 0.0, -0.048], [-3.93, -3.931, -0.048], [-3.93, 0.0, -0.048], [0.0, 0.0, -0.048], [-7.861, -1.965, 1.39], [-7.861, 1.965, 1.39], [-3.93, -1.965, 1.39], [-3.93, 1.965, 1.39], [-3.93, -5.896, 1.39], [-9.826, -1.965, 2.83], [-1.965, -1.965, 2.83], [-5.896, -1.965, 2.83], [-5.896, 1.965, 2.83], [-5.896, -5.896, 2.83], [-9.826, -3.931, 4.172], [-1.965, -3.931, 4.172], [-5.896, -3.931, 4.172], [-5.896, 0.0, 4.172], [-1.965, 0.0, 4.172], [-7.861, -3.931, 5.513], [-7.861, 0.0, 5.513], [-3.93, -3.931, 5.513], [-3.93, 0.0, 5.513], [0.0, 0.0, 5.513], [-7.825, -1.948, 6.987], [-7.799, 1.948, 6.969], [-3.902, -1.965, 7.02], [-3.96, 1.938, 6.968], [-3.982, -5.876, 6.929], [-1.893, -2.703, 8.259], [-9.836, -1.266, 8.183], [-5.943, -5.595, 8.362], [-5.858, 1.7, 8.486], [-5.859, -2.046, 8.532], [-2.84, -6.064, 10.248], [-6.677, -3.925, 10.066], [-4.896, 0.007, 10.256], [-5.78, 3.099, 10.423], [-1.82, 0.954, 10.419], [-0.956, -1.99, 10.41], [-3.907, -3.111, 10.572], [-7.829, -1.017, 10.569], [-1.886, -3.935, 11.499], [-2.938, -1.011, 11.311], [-6.838, 0.991, 11.324], [-5.793, -1.908, 11.329], [-3.865, 1.906, 11.416], [-4.795, -5.001, 11.596], [-8.672, -2.978, 11.562], [0.026, -0.112, 11.486], [-6.798, -3.952, 12.832], [-2.862, -5.922, 12.938], [-4.838, -0.007, 12.829], [-5.813, 2.916, 12.897], [-1.913, 0.952, 12.908], [-3.853, -2.952, 12.995], [-0.932, -1.992, 12.906], [-7.777, -0.972, 12.992], [-3.867, 1.935, 14.284], [-4.853, -4.943, 14.343], [-8.767, -2.98, 14.342], [-5.813, -1.956, 14.312], [-1.89, -3.94, 14.375], [-6.79, 0.984, 14.306], [-2.884, -0.975, 14.311], [0.069, -0.029, 14.35], [-3.865, -2.936, 15.752], [-0.909, -1.97, 15.756], [-1.909, 0.957, 15.761], [-2.876, -5.917, 15.8], [-7.767, -0.989, 15.749], [-4.84, -0.005, 15.736], [-5.817, 2.916, 15.745], [-6.814, -3.946, 15.762], [-4.86, -4.921, 17.162], [-1.884, -3.924, 17.169], [-2.876, -0.985, 17.186], [0.06, -0.031, 17.158], [-8.759, -2.982, 17.153], [-5.823, -1.97, 17.176], [-6.795, 0.973, 17.175], [-3.87, 1.939, 17.164], [-1.901, 0.958, 18.58], [-2.886, -5.92, 18.55], [-3.86, -2.95, 18.571], [-0.895, -1.97, 18.631], [-5.842, 2.91, 18.599], [-6.808, -3.953, 18.566], [-7.774, -0.988, 18.573], [-4.848, -0.016, 18.598]]}}, {"contact_face": "(110)", "contact_strains_percent": [2.1, -3.7], "area_angstrom2": 92.7, "formula": "As31Ga54P30V99", "electron_barrier_eV": 1.15, "hole_barrier_eV": 0.66, "interface_energy_J_per_m2": -0.02, "rough_electron_barriers_at_the_semiconductors_upper_and_lower_faces_from_the_field_in_its_middle_eV": [1.45, 0.85], "k_mesh": [4, 2, 1], "largest_force_eV_per_angstrom": 0.063, "relaxation_settled": true, "thickest_mixed_layer_angstrom": 2.3, "contact_atoms": 99, "contact_atoms_over_3.6_angstrom_from_the_semiconductors": 47, "structure_from_the_learned_potential": {"lattice_angstrom": [[-7.861, 0.0, 0.0], [-3.93, -11.792, 0.0], [4.45, 2.256, 40.17]], "species": ["V", "V", "V", "V", "V", "V", "V", "V", "V", "V", "V", "V", "V", "V", "V", "P", "P", "V", "P", "P", "V", "V", "V", "V", "V", "V", "V", "V", "V", "V", "P", "V", "P", "V", "V", "Ga", "Ga", "Ga", "Ga", "Ga", "Ga", "As", "As", "As", "As", "As", "As", "Ga", "Ga", "Ga", "Ga", "Ga", "Ga", "P", "P", "P", "P", "P", "P", "Ga", "Ga", "Ga", "Ga", "Ga", "Ga", "As", "As", "As", "As", "As", "As", "Ga", "Ga", "Ga", "Ga", "Ga", "Ga", "P", "P", "P", "P", "P", "P", "Ga", "Ga", "Ga", "Ga", "Ga", "Ga", "As", "As", "As", "As", "As", "As", "Ga", "Ga", "Ga", "Ga", "Ga", "Ga", "P", "P", "P", "P", "P", "P", "Ga", "Ga", "Ga", "Ga", "Ga", "Ga", "As", "As", "As", "As", "As", "As", "Ga", "Ga", "Ga", "Ga", "Ga", "Ga", "P", "P", "P", "P", "P", "P", "Ga", "Ga", "Ga", "Ga", "Ga", "Ga", "As", "As", "V", "V", "V", "V", "V", "V", "V", "V", "As", "V", "V", "As", "As", "As", "As", "V", "V", "V", "V", "V", "V", "V", "V", "V", "V", "V", "V", "V", "V", "V", "V", "V", "V", "V", "V", "V", "V", "V", "V", "V", "V", "V", "V", "V", "V", "V", "V", "V", "V", "V", "V", "V", "V", "V", "V", "V", "V", "V", "V", "V", "V", "V", "V", "V", "V", "V", "V", "V", "V", "V", "V", "V", "V", "V", "V"], "cartesian_positions_angstrom": [[-8.161, -5.972, -16.023], [-6.162, -4.407, -15.978], [-11.197, -11.427, -15.81], [-5.123, -6.721, -16.012], [-3.326, -5.076, -16.054], [-3.968, -2.778, -15.805], [-1.669, -1.233, -15.751], [-8.998, -3.654, -15.802], [-10.185, -7.496, -15.804], [-7.193, -8.266, -15.704], [-4.267, -9.038, -15.712], [-4.462, -0.345, -15.579], [-9.219, -9.782, -15.547], [-6.275, -10.583, -15.498], [-6.755, -2.122, -15.246], [-6.51, -6.241, -14.272], [-9.782, -5.548, -14.32], [-0.197, -0.153, -13.736], [-4.765, -2.033, -13.681], [-0.915, -2.283, -13.69], [-5.116, -4.338, -13.707], [-2.857, -0.694, -13.526], [-8.564, -7.387, -13.631], [-3.857, -6.788, -13.646], [-3.312, -9.469, -13.497], [-2.826, -3.557, -13.517], [-7.82, -4.446, -13.545], [-9.667, -11.726, -13.385], [-7.96, -9.97, -13.335], [-5.956, -8.269, -13.327], [-5.653, -10.466, -13.03], [-6.757, -2.405, -12.429], [-10.062, -8.031, -12.04], [-6.456, -5.759, -11.96], [-10.266, -5.65, -11.962], [-11.145, -11.62, -11.306], [-4.377, -3.867, -11.31], [-4.428, 0.041, -11.222], [-7.57, -8.033, -11.211], [-4.541, -7.85, -11.201], [-8.5, -3.964, -11.159], [-7.825, -1.916, -9.895], [-4.0, -1.934, -9.828], [-3.946, -5.856, -9.782], [-7.797, -5.95, -9.722], [-3.972, -9.815, -9.748], [-7.888, -9.885, -9.685], [-1.985, -1.946, -8.418], [-5.913, -1.962, -8.316], [-9.877, -9.773, -8.297], [-5.902, -9.922, -8.284], [-1.967, -5.906, -8.279], [-5.874, -5.887, -8.204], [-9.829, -7.847, -6.938], [-1.953, -3.902, -7.012], [-5.883, -7.909, -6.966], [-5.894, -3.904, -6.942], [-9.847, -11.777, -6.977], [-5.897, -11.851, -6.951], [-7.861, -7.862, -5.61], [-7.861, -3.931, -5.61], [-3.93, -7.862, -5.61], [-3.93, -3.931, -5.61], [-7.861, -11.792, -5.61], [0.0, 0.0, -5.61], [-7.861, -5.896, -4.171], [-7.861, -1.965, -4.171], [-3.93, -5.896, -4.171], [-3.93, -1.965, -4.171], [-7.861, -9.827, -4.171], [-3.93, -9.827, -4.171], [-9.826, -5.896, -2.731], [-1.965, -1.965, -2.731], [-5.896, -5.896, -2.731], [-5.896, -1.965, -2.731], [-9.826, -9.827, -2.731], [-5.896, -9.827, -2.731], [-9.826, -7.862, -1.39], [-1.965, -3.931, -1.39], [-5.896, -7.862, -1.39], [-5.896, -3.931, -1.39], [-9.826, -11.792, -1.39], [-5.896, -11.792, -1.39], [-7.861, -7.862, -0.048], [-7.861, -3.931, -0.048], [-3.93, -7.862, -0.048], [-3.93, -3.931, -0.048], [-7.861, -11.792, -0.048], [0.0, 0.0, -0.048], [-7.861, -5.896, 1.39], [-7.861, -1.965, 1.39], [-3.93, -5.896, 1.39], [-3.93, -1.965, 1.39], [-7.861, -9.827, 1.39], [-3.93, -9.827, 1.39], [-9.826, -5.896, 2.83], [-1.965, -1.965, 2.83], [-5.896, -5.896, 2.83], [-5.896, -1.965, 2.83], [-9.826, -9.827, 2.83], [-5.896, -9.827, 2.83], [-9.826, -7.862, 4.172], [-1.965, -3.931, 4.172], [-5.896, -7.862, 4.172], [-5.896, -3.931, 4.172], [-9.826, -11.792, 4.172], [-5.896, -11.792, 4.172], [-7.861, -7.862, 5.513], [-7.861, -3.931, 5.513], [-3.93, -7.862, 5.513], [-3.93, -3.931, 5.513], [-7.861, -11.792, 5.513], [0.0, 0.0, 5.513], [-7.91, -5.892, 6.953], [-7.824, -1.97, 6.909], [-3.946, -5.893, 6.919], [-3.876, -1.96, 6.914], [-7.878, -9.84, 7.014], [-3.934, -9.83, 6.996], [-5.84, -1.817, 8.302], [-5.911, -5.862, 8.33], [-1.908, -2.018, 8.339], [-2.03, -5.911, 8.401], [-5.897, -9.814, 8.47], [-9.849, -9.847, 8.501], [-5.881, -3.808, 9.595], [-1.837, -0.126, 9.72], [-6.032, -7.756, 9.772], [-10.0, -7.831, 9.793], [-1.976, -3.944, 9.741], [-5.84, -0.054, 9.89], [-7.829, -3.637, 11.049], [-7.828, -0.868, 11.083], [-3.759, -0.441, 11.117], [-3.867, -3.293, 11.094], [-8.097, -7.622, 11.212], [-4.126, -7.765, 11.259], [-5.525, -5.328, 11.68], [-6.981, -9.843, 11.848], [-7.864, -2.482, 13.329], [-3.262, -1.918, 13.362], [-7.15, -4.946, 13.437], [-4.062, -5.779, 13.547], [-9.182, -6.572, 13.549], [-5.288, -9.725, 13.647], [-5.078, -3.622, 13.569], [-8.261, -8.817, 13.674], [-1.298, -0.405, 13.579], [-3.334, -7.971, 13.694], [-7.723, -11.291, 13.674], [-5.704, -1.276, 13.638], [-2.024, -4.135, 13.704], [-10.323, -10.208, 13.848], [-6.163, -7.332, 13.927], [-1.484, -2.176, 15.572], [-7.302, -0.566, 15.569], [-6.479, -2.944, 15.642], [-6.853, -9.253, 15.76], [-5.622, -5.324, 15.715], [-2.686, -6.07, 15.748], [-9.722, -8.413, 15.802], [-4.016, -9.978, 15.852], [-3.586, -3.752, 15.737], [-8.441, -4.506, 15.738], [-4.356, -1.457, 15.748], [-7.732, -6.86, 15.815], [-9.001, -10.834, 15.871], [-6.221, -11.608, 15.804], [-4.702, -7.672, 15.891], [-3.333, -8.054, 17.983], [-5.488, -9.614, 17.987], [-7.583, -11.214, 17.967], [-2.081, -4.105, 17.847], [-4.164, -5.684, 17.909], [-6.251, -7.263, 17.945], [-8.332, -8.837, 17.954], [-10.466, -10.413, 17.93], [-0.782, -0.178, 17.846], [-2.877, -1.778, 17.862], [-5.005, -3.322, 17.866], [-7.048, -4.903, 17.882], [-9.148, -6.46, 17.94], [-5.791, -0.974, 17.852], [-7.878, -2.515, 17.774], [-4.812, -7.651, 20.129], [-6.905, -9.225, 20.163], [-9.02, -10.77, 20.119], [-3.56, -3.723, 20.0], [-5.636, -5.306, 20.049], [-7.706, -6.89, 20.092], [-9.792, -8.433, 20.149], [-4.032, -9.992, 20.172], [-6.144, -11.564, 20.121], [-4.346, -1.336, 20.054], [-6.443, -2.906, 19.976], [-8.528, -4.506, 20.002], [-2.736, -6.096, 20.089], [-7.224, -0.537, 20.035], [-1.478, -2.125, 19.992], [-6.225, -7.268, 22.29], [-8.347, -8.821, 22.317], [-10.468, -10.334, 22.337], [-5.084, -3.295, 22.079], [-7.095, -4.906, 22.137], [-9.147, -6.507, 22.287], [-3.35, -8.012, 22.375], [-5.426, -9.585, 22.382], [-7.58, -11.147, 22.366], [-5.837, -0.889, 22.198], [-7.98, -2.47, 22.04], [-2.151, -4.128, 22.083], [-4.204, -5.696, 22.234], [-0.853, -0.128, 22.305], [-2.998, -1.731, 22.187]]}, "structure_relaxed_in_r2scan": {"lattice_angstrom": [[-7.861, 0.0, 0.0], [-3.93, -11.792, 0.0], [4.445, 2.26, 40.089]], "species": ["V", "V", "V", "V", "V", "V", "V", "V", "V", "V", "V", "V", "V", "V", "V", "P", "P", "V", "P", "P", "V", "V", "V", "V", "V", "V", "V", "V", "V", "V", "P", "V", "P", "V", "V", "Ga", "Ga", "Ga", "Ga", "Ga", "Ga", "As", "As", "As", "As", "As", "As", "Ga", "Ga", "Ga", "Ga", "Ga", "Ga", "P", "P", "P", "P", "P", "P", "Ga", "Ga", "Ga", "Ga", "Ga", "Ga", "As", "As", "As", "As", "As", "As", "Ga", "Ga", "Ga", "Ga", "Ga", "Ga", "P", "P", "P", "P", "P", "P", "Ga", "Ga", "Ga", "Ga", "Ga", "Ga", "As", "As", "As", "As", "As", "As", "Ga", "Ga", "Ga", "Ga", "Ga", "Ga", "P", "P", "P", "P", "P", "P", "Ga", "Ga", "Ga", "Ga", "Ga", "Ga", "As", "As", "As", "As", "As", "As", "Ga", "Ga", "Ga", "Ga", "Ga", "Ga", "P", "P", "P", "P", "P", "P", "Ga", "Ga", "Ga", "Ga", "Ga", "Ga", "As", "As", "V", "V", "V", "V", "V", "V", "V", "V", "As", "V", "V", "As", "As", "As", "As", "V", "V", "V", "V", "V", "V", "V", "V", "V", "V", "V", "V", "V", "V", "V", "V", "V", "V", "V", "V", "V", "V", "V", "V", "V", "V", "V", "V", "V", "V", "V", "V", "V", "V", "V", "V", "V", "V", "V", "V", "V", "V", "V", "V", "V", "V", "V", "V", "V", "V", "V", "V", "V", "V", "V", "V", "V", "V", "V", "V"], "cartesian_positions_angstrom": [[-8.201, -5.96, -16.015], [-6.204, -4.4, -15.982], [-11.189, -11.441, -15.801], [-5.153, -6.722, -15.99], [-3.368, -5.062, -16.031], [-3.981, -2.787, -15.778], [-1.666, -1.234, -15.751], [-9.013, -3.646, -15.788], [-10.214, -7.497, -15.779], [-7.236, -8.245, -15.701], [-4.302, -9.08, -15.658], [-4.469, -0.376, -15.582], [-9.23, -9.782, -15.558], [-6.327, -10.584, -15.52], [-6.759, -2.122, -15.26], [-6.556, -6.22, -14.281], [-9.799, -5.546, -14.303], [-0.196, -0.153, -13.685], [-4.776, -2.014, -13.644], [-0.906, -2.284, -13.699], [-5.141, -4.317, -13.686], [-2.838, -0.651, -13.58], [-8.6, -7.406, -13.639], [-3.848, -6.805, -13.651], [-3.251, -9.446, -13.505], [-2.836, -3.526, -13.52], [-7.835, -4.438, -13.553], [-9.683, -11.694, -13.443], [-7.949, -9.953, -13.381], [-5.94, -8.227, -13.336], [-5.619, -10.42, -13.047], [-6.782, -2.348, -12.385], [-10.039, -8.032, -11.99], [-6.348, -5.776, -11.964], [-10.33, -5.635, -11.967], [-11.079, -11.599, -11.291], [-4.324, -3.837, -11.293], [-4.407, 0.064, -11.256], [-7.558, -8.025, -11.216], [-4.531, -7.858, -11.189], [-8.47, -4.027, -11.134], [-7.834, -1.945, -9.898], [-4.004, -1.909, -9.839], [-3.981, -5.839, -9.751], [-7.81, -5.976, -9.7], [-3.955, -9.822, -9.733], [-7.853, -9.884, -9.694], [-1.991, -1.951, -8.43], [-5.919, -1.969, -8.329], [-9.847, -9.776, -8.298], [-5.884, -9.924, -8.274], [-1.976, -5.907, -8.277], [-5.906, -5.885, -8.194], [-9.828, -7.852, -6.934], [-1.957, -3.9, -7.008], [-5.883, -7.908, -6.955], [-5.892, -3.901, -6.936], [-9.843, -11.781, -6.976], [-5.898, -11.857, -6.95], [-7.861, -7.862, -5.61], [-7.861, -3.931, -5.61], [-3.93, -7.862, -5.61], [-3.93, -3.931, -5.61], [-7.861, -11.792, -5.61], [0.0, 0.0, -5.61], [-7.861, -5.896, -4.171], [-7.861, -1.965, -4.171], [-3.93, -5.896, -4.171], [-3.93, -1.965, -4.171], [-7.861, -9.827, -4.171], [-3.93, -9.827, -4.171], [-9.826, -5.896, -2.731], [-1.965, -1.965, -2.731], [-5.896, -5.896, -2.731], [-5.896, -1.965, -2.731], [-9.826, -9.827, -2.731], [-5.896, -9.827, -2.731], [-9.826, -7.862, -1.39], [-1.965, -3.931, -1.39], [-5.896, -7.862, -1.39], [-5.896, -3.931, -1.39], [-9.826, -11.792, -1.39], [-5.896, -11.792, -1.39], [-7.861, -7.862, -0.048], [-7.861, -3.931, -0.048], [-3.93, -7.862, -0.048], [-3.93, -3.931, -0.048], [-7.861, -11.792, -0.048], [0.0, 0.0, -0.048], [-7.861, -5.896, 1.39], [-7.861, -1.965, 1.39], [-3.93, -5.896, 1.39], [-3.93, -1.965, 1.39], [-7.861, -9.827, 1.39], [-3.93, -9.827, 1.39], [-9.826, -5.896, 2.83], [-1.965, -1.965, 2.83], [-5.896, -5.896, 2.83], [-5.896, -1.965, 2.83], [-9.826, -9.827, 2.83], [-5.896, -9.827, 2.83], [-9.826, -7.862, 4.172], [-1.965, -3.931, 4.172], [-5.896, -7.862, 4.172], [-5.896, -3.931, 4.172], [-9.826, -11.792, 4.172], [-5.896, -11.792, 4.172], [-7.861, -7.862, 5.513], [-7.861, -3.931, 5.513], [-3.93, -7.862, 5.513], [-3.93, -3.931, 5.513], [-7.861, -11.792, 5.513], [0.0, 0.0, 5.513], [-7.896, -5.89, 6.962], [-7.853, -1.959, 6.897], [-3.942, -5.894, 6.933], [-3.896, -1.952, 6.915], [-7.88, -9.839, 7.014], [-3.931, -9.828, 6.992], [-5.881, -1.805, 8.287], [-5.902, -5.853, 8.367], [-1.929, -2.022, 8.348], [-2.017, -5.909, 8.417], [-5.894, -9.82, 8.47], [-9.853, -9.827, 8.51], [-5.87, -3.761, 9.559], [-1.847, -0.117, 9.726], [-6.016, -7.775, 9.788], [-9.964, -7.821, 9.818], [-1.968, -3.944, 9.758], [-5.855, -0.045, 9.886], [-7.784, -3.661, 11.03], [-7.837, -0.9, 11.064], [-3.777, -0.444, 11.113], [-3.896, -3.279, 11.056], [-8.045, -7.585, 11.25], [-4.098, -7.731, 11.269], [-5.381, -5.366, 11.716], [-6.96, -9.849, 11.919], [-7.872, -2.588, 13.357], [-3.261, -1.929, 13.376], [-7.143, -5.04, 13.41], [-4.069, -5.891, 13.684], [-9.253, -6.595, 13.573], [-5.207, -9.745, 13.698], [-5.044, -3.69, 13.561], [-8.233, -8.779, 13.74], [-1.299, -0.447, 13.544], [-3.242, -8.019, 13.722], [-7.788, -11.309, 13.702], [-5.727, -1.378, 13.608], [-2.077, -4.147, 13.722], [-10.268, -10.247, 13.859], [-6.141, -7.368, 14.039], [-1.484, -2.188, 15.573], [-7.266, -0.602, 15.558], [-6.468, -2.97, 15.645], [-6.814, -9.274, 15.814], [-5.643, -5.352, 15.758], [-2.705, -6.091, 15.802], [-9.704, -8.43, 15.844], [-3.96, -10.02, 15.877], [-3.598, -3.757, 15.767], [-8.452, -4.514, 15.741], [-4.363, -1.462, 15.721], [-7.739, -6.878, 15.878], [-8.953, -10.848, 15.912], [-6.18, -11.622, 15.799], [-4.68, -7.72, 15.974], [-3.295, -8.071, 17.997], [-5.468, -9.646, 17.997], [-7.549, -11.249, 17.967], [-2.09, -4.107, 17.867], [-4.175, -5.695, 17.916], [-6.23, -7.277, 18.004], [-8.293, -8.864, 17.94], [-10.435, -10.435, 17.931], [-0.776, -0.177, 17.839], [-2.872, -1.791, 17.844], [-5.013, -3.32, 17.861], [-7.061, -4.903, 17.892], [-9.125, -6.46, 17.955], [-5.795, -0.978, 17.85], [-7.876, -2.511, 17.755], [-4.776, -7.675, 20.128], [-6.893, -9.228, 20.109], [-9.04, -10.769, 20.09], [-3.565, -3.723, 19.959], [-5.638, -5.33, 20.034], [-7.683, -6.919, 20.089], [-9.76, -8.446, 20.122], [-4.039, -9.993, 20.146], [-6.179, -11.538, 20.111], [-4.369, -1.323, 20.024], [-6.456, -2.894, 19.938], [-8.521, -4.521, 19.978], [-2.713, -6.109, 20.063], [-7.248, -0.523, 20.015], [-1.507, -2.094, 19.944], [-6.214, -7.276, 22.282], [-8.346, -8.84, 22.255], [-10.498, -10.33, 22.286], [-5.119, -3.289, 21.989], [-7.11, -4.911, 22.092], [-9.136, -6.534, 22.244], [-3.343, -8.016, 22.329], [-5.442, -9.575, 22.312], [-7.632, -11.146, 22.323], [-5.879, -0.889, 22.146], [-8.016, -2.463, 21.972], [-2.167, -4.126, 22.004], [-4.216, -5.705, 22.182], [-0.875, -0.102, 22.282], [-3.034, -1.707, 22.11]]}}, {"contact_face": "(110)", "contact_strains_percent": [4.2, -1.8], "area_angstrom2": 77.2, "formula": "As26Ga45P26V75", "electron_barrier_eV": 1.15, "hole_barrier_eV": 0.66, "interface_energy_J_per_m2": 0.01, "rough_electron_barriers_at_the_semiconductors_upper_and_lower_faces_from_the_field_in_its_middle_eV": [1.27, 1.03], "k_mesh": [4, 4, 1], "largest_force_eV_per_angstrom": 0.067, "relaxation_settled": true, "thickest_mixed_layer_angstrom": 1.4, "contact_atoms": 75, "contact_atoms_over_3.6_angstrom_from_the_semiconductors": 36, "structure_from_the_learned_potential": {"lattice_angstrom": [[-7.861, 3.931, 0.0], [-3.93, -7.861, 0.0], [-2.011, 0.599, 39.435]], "species": ["V", "V", "V", "V", "V", "V", "V", "V", "V", "V", "V", "V", "P", "P", "P", "P", "P", "V", "V", "V", "V", "V", "V", "V", "V", "P", "Ga", "Ga", "Ga", "Ga", "Ga", "As", "As", "As", "As", "As", "Ga", "Ga", "Ga", "Ga", "Ga", "P", "P", "P", "P", "P", "Ga", "Ga", "Ga", "Ga", "Ga", "As", "As", "As", "As", "As", "Ga", "Ga", "Ga", "Ga", "Ga", "P", "P", "P", "P", "P", "Ga", "Ga", "Ga", "Ga", "Ga", "As", "As", "As", "As", "As", "Ga", "Ga", "Ga", "Ga", "Ga", "P", "P", "P", "P", "P", "Ga", "Ga", "Ga", "Ga", "Ga", "As", "As", "As", "As", "As", "Ga", "Ga", "Ga", "Ga", "Ga", "P", "P", "P", "P", "P", "Ga", "Ga", "Ga", "Ga", "Ga", "As", "As", "V", "V", "V", "V", "As", "V", "V", "V", "As", "As", "As", "V", "V", "V", "V", "V", "V", "V", "V", "V", "V", "V", "V", "V", "V", "V", "V", "V", "V", "V", "V", "V", "V", "V", "V", "V", "V", "V", "V", "V", "V", "V", "V", "V", "V", "V", "V", "V", "V", "V", "V", "V", "V", "V", "V", "V", "V", "V", "V"], "cartesian_positions_angstrom": [[-1.068, -0.063, -15.82], [-10.19, -3.66, -15.705], [-2.286, -2.715, -15.739], [-8.792, -0.983, -15.67], [-6.148, -5.662, -15.571], [-3.572, -0.465, -15.622], [-4.77, -3.054, -15.482], [-4.873, 1.918, -15.465], [-3.554, -5.321, -15.492], [-6.12, -0.726, -15.395], [-7.54, -3.288, -15.284], [-7.614, 1.666, -15.193], [-9.725, -2.212, -13.844], [-1.705, -1.348, -13.859], [-7.519, -4.939, -13.606], [-5.915, 0.844, -13.553], [-6.127, -2.433, -13.559], [-4.099, -7.356, -13.657], [-3.053, 0.651, -13.605], [-5.226, -4.629, -13.397], [-2.175, -3.684, -13.422], [-7.698, -0.777, -13.386], [-3.946, -1.845, -13.198], [-9.77, -4.579, -13.24], [-7.774, 1.789, -12.462], [-5.436, -6.466, -11.974], [-3.604, -4.009, -11.261], [-3.668, 0.092, -11.2], [-11.265, -3.788, -11.157], [-8.82, -0.132, -11.118], [-8.466, -4.031, -11.124], [-7.903, 1.928, -9.87], [-7.918, -2.006, -9.836], [-3.937, -1.978, -9.858], [-3.956, 1.96, -9.678], [-3.795, -5.844, -9.601], [-5.908, -1.945, -8.4], [-1.992, -1.936, -8.353], [-5.936, 1.907, -8.301], [-5.876, -5.892, -8.291], [-9.736, -1.974, -8.18], [-9.833, -3.98, -6.94], [-1.945, -3.89, -6.948], [-5.894, -3.901, -6.992], [-5.916, -0.038, -6.968], [-1.964, -0.002, -6.964], [-7.861, -3.931, -5.61], [-7.861, 0.0, -5.61], [-3.93, -3.931, -5.61], [-3.93, 0.0, -5.61], [0.0, 0.0, -5.61], [-7.861, -1.965, -4.171], [-7.861, 1.965, -4.171], [-3.93, -1.965, -4.171], [-3.93, 1.965, -4.171], [-3.93, -5.896, -4.171], [-9.826, -1.965, -2.731], [-1.965, -1.965, -2.731], [-5.896, -1.965, -2.731], [-5.896, 1.965, -2.731], [-5.896, -5.896, -2.731], [-9.826, -3.931, -1.39], [-1.965, -3.931, -1.39], [-5.896, -3.931, -1.39], [-5.896, 0.0, -1.39], [-1.965, 0.0, -1.39], [-7.861, -3.931, -0.048], [-7.861, 0.0, -0.048], [-3.93, -3.931, -0.048], [-3.93, 0.0, -0.048], [0.0, 0.0, -0.048], [-7.861, -1.965, 1.39], [-7.861, 1.965, 1.39], [-3.93, -1.965, 1.39], [-3.93, 1.965, 1.39], [-3.93, -5.896, 1.39], [-9.826, -1.965, 2.83], [-1.965, -1.965, 2.83], [-5.896, -1.965, 2.83], [-5.896, 1.965, 2.83], [-5.896, -5.896, 2.83], [-9.826, -3.931, 4.172], [-1.965, -3.931, 4.172], [-5.896, -3.931, 4.172], [-5.896, 0.0, 4.172], [-1.965, 0.0, 4.172], [-7.861, -3.931, 5.513], [-7.861, 0.0, 5.513], [-3.93, -3.931, 5.513], [-3.93, 0.0, 5.513], [0.0, 0.0, 5.513], [-7.855, -1.97, 6.946], [-7.945, 1.979, 6.929], [-3.894, -1.988, 7.007], [-3.948, 1.967, 6.912], [-3.887, -5.895, 6.959], [-5.972, 2.062, 8.275], [-5.898, -5.947, 8.311], [-5.897, -2.01, 8.391], [-9.771, -1.931, 8.439], [-1.947, -1.979, 8.527], [-5.86, 0.108, 9.531], [-5.993, -4.077, 9.718], [-9.865, -3.915, 9.774], [-1.895, 0.06, 9.814], [-9.774, -0.024, 9.892], [-3.965, 0.441, 10.979], [-7.975, -4.708, 11.01], [-4.014, -4.425, 11.068], [-7.615, -0.272, 11.078], [-3.888, -7.342, 11.217], [-4.779, -1.888, 11.662], [-6.931, 1.329, 13.243], [-4.513, 1.694, 13.297], [-3.587, -5.754, 13.295], [-6.463, -1.173, 13.294], [-10.085, -4.023, 13.356], [-8.993, -1.525, 13.393], [-3.596, -0.671, 13.442], [-4.903, -3.473, 13.464], [-0.867, -0.842, 13.517], [-5.926, -6.48, 13.492], [-7.414, -3.767, 13.571], [-2.464, -2.869, 13.638], [-8.219, 0.048, 15.324], [-5.58, 0.258, 15.37], [-4.216, -7.062, 15.456], [-4.353, -2.086, 15.446], [-5.576, -4.763, 15.47], [-6.796, 2.554, 15.491], [-2.978, -4.425, 15.515], [-9.515, -2.755, 15.53], [-6.911, -2.323, 15.533], [-2.985, 0.503, 15.595], [-8.196, -5.012, 15.592], [-1.696, -1.688, 15.692], [-8.862, -1.38, 17.547], [-4.948, -3.376, 17.57], [-3.622, -5.692, 17.582], [-10.149, -4.028, 17.632], [-7.55, -3.68, 17.61], [-6.247, -5.992, 17.589], [-0.974, -0.402, 17.655], [-7.572, 1.219, 17.548], [-4.954, 1.525, 17.61], [-3.664, -0.783, 17.62], [-2.331, -3.085, 17.593], [-6.281, -1.035, 17.546], [-9.513, -2.71, 19.714], [-5.596, -4.678, 19.671], [-4.268, -6.984, 19.692], [-6.906, 2.512, 19.723], [-8.228, -4.988, 19.722], [-2.996, 0.562, 19.68], [-1.662, -1.752, 19.715], [-8.217, -0.099, 19.72], [-5.63, 0.234, 19.646], [-4.304, -2.068, 19.666], [-2.953, -4.364, 19.684], [-6.93, -2.382, 19.702], [-10.186, -3.998, 21.863], [-6.228, -5.962, 21.693], [-1.017, -0.484, 21.783], [-7.575, 1.215, 21.865], [-4.997, 1.571, 21.758], [-3.659, -0.775, 21.68], [-2.26, -3.026, 21.791], [-8.868, -1.424, 21.881], [-6.286, -1.078, 21.797], [-4.943, -3.424, 21.72], [-3.603, -5.668, 21.752], [-7.579, -3.688, 21.852]]}, "structure_relaxed_in_r2scan": {"lattice_angstrom": [[-7.861, 3.931, 0.0], [-3.93, -7.861, 0.0], [-2.04, 0.57, 39.306]], "species": ["V", "V", "V", "V", "V", "V", "V", "V", "V", "V", "V", "V", "P", "P", "P", "P", "P", "V", "V", "V", "V", "V", "V", "V", "V", "P", "Ga", "Ga", "Ga", "Ga", "Ga", "As", "As", "As", "As", "As", "Ga", "Ga", "Ga", "Ga", "Ga", "P", "P", "P", "P", "P", "Ga", "Ga", "Ga", "Ga", "Ga", "As", "As", "As", "As", "As", "Ga", "Ga", "Ga", "Ga", "Ga", "P", "P", "P", "P", "P", "Ga", "Ga", "Ga", "Ga", "Ga", "As", "As", "As", "As", "As", "Ga", "Ga", "Ga", "Ga", "Ga", "P", "P", "P", "P", "P", "Ga", "Ga", "Ga", "Ga", "Ga", "As", "As", "As", "As", "As", "Ga", "Ga", "Ga", "Ga", "Ga", "P", "P", "P", "P", "P", "Ga", "Ga", "Ga", "Ga", "Ga", "As", "As", "V", "V", "V", "V", "As", "V", "V", "V", "As", "As", "As", "V", "V", "V", "V", "V", "V", "V", "V", "V", "V", "V", "V", "V", "V", "V", "V", "V", "V", "V", "V", "V", "V", "V", "V", "V", "V", "V", "V", "V", "V", "V", "V", "V", "V", "V", "V", "V", "V", "V", "V", "V", "V", "V", "V", "V", "V", "V", "V"], "cartesian_positions_angstrom": [[-1.084, -0.072, -15.851], [-10.203, -3.66, -15.683], [-2.256, -2.734, -15.748], [-8.781, -1.002, -15.636], [-6.138, -5.641, -15.546], [-3.552, -0.482, -15.677], [-4.761, -3.084, -15.443], [-4.889, 1.951, -15.456], [-3.551, -5.322, -15.496], [-6.08, -0.741, -15.378], [-7.505, -3.303, -15.323], [-7.606, 1.709, -15.203], [-9.778, -2.204, -13.801], [-1.703, -1.327, -13.863], [-7.531, -4.926, -13.568], [-5.969, 0.852, -13.564], [-6.144, -2.436, -13.536], [-4.121, -7.326, -13.69], [-3.112, 0.612, -13.684], [-5.25, -4.663, -13.388], [-2.177, -3.664, -13.415], [-7.743, -0.782, -13.473], [-3.91, -1.95, -13.227], [-9.794, -4.59, -13.228], [-7.794, 1.831, -12.446], [-5.494, -6.529, -11.962], [-3.621, -3.988, -11.253], [-3.714, 0.074, -11.238], [-11.294, -3.766, -11.155], [-8.774, -0.152, -11.135], [-8.497, -4.013, -11.112], [-7.908, 1.932, -9.838], [-7.914, -2.005, -9.806], [-3.934, -1.963, -9.835], [-3.956, 1.951, -9.699], [-3.784, -5.836, -9.598], [-5.896, -1.944, -8.375], [-1.999, -1.938, -8.336], [-5.93, 1.913, -8.304], [-5.878, -5.881, -8.298], [-9.736, -1.972, -8.162], [-9.83, -3.98, -6.93], [-1.945, -3.888, -6.933], [-5.896, -3.902, -6.981], [-5.914, -0.027, -6.961], [-1.963, 0.007, -6.962], [-7.861, -3.931, -5.61], [-7.861, 0.0, -5.61], [-3.93, -3.931, -5.61], [-3.93, 0.0, -5.61], [0.0, 0.0, -5.61], [-7.861, -1.965, -4.171], [-7.861, 1.965, -4.171], [-3.93, -1.965, -4.171], [-3.93, 1.965, -4.171], [-3.93, -5.896, -4.171], [-9.826, -1.965, -2.731], [-1.965, -1.965, -2.731], [-5.896, -1.965, -2.731], [-5.896, 1.965, -2.731], [-5.896, -5.896, -2.731], [-9.826, -3.931, -1.39], [-1.965, -3.931, -1.39], [-5.896, -3.931, -1.39], [-5.896, 0.0, -1.39], [-1.965, 0.0, -1.39], [-7.861, -3.931, -0.048], [-7.861, 0.0, -0.048], [-3.93, -3.931, -0.048], [-3.93, 0.0, -0.048], [0.0, 0.0, -0.048], [-7.861, -1.965, 1.39], [-7.861, 1.965, 1.39], [-3.93, -1.965, 1.39], [-3.93, 1.965, 1.39], [-3.93, -5.896, 1.39], [-9.826, -1.965, 2.83], [-1.965, -1.965, 2.83], [-5.896, -1.965, 2.83], [-5.896, 1.965, 2.83], [-5.896, -5.896, 2.83], [-9.826, -3.931, 4.172], [-1.965, -3.931, 4.172], [-5.896, -3.931, 4.172], [-5.896, 0.0, 4.172], [-1.965, 0.0, 4.172], [-7.861, -3.931, 5.513], [-7.861, 0.0, 5.513], [-3.93, -3.931, 5.513], [-3.93, 0.0, 5.513], [0.0, 0.0, 5.513], [-7.858, -1.971, 6.952], [-7.933, 1.984, 6.937], [-3.894, -1.984, 6.998], [-3.955, 1.969, 6.922], [-3.879, -5.898, 6.968], [-5.967, 2.066, 8.314], [-5.898, -5.952, 8.318], [-5.895, -2.02, 8.391], [-9.768, -1.934, 8.468], [-1.948, -1.976, 8.524], [-5.874, 0.089, 9.542], [-5.971, -4.068, 9.72], [-9.849, -3.917, 9.832], [-1.916, 0.048, 9.815], [-9.763, -0.012, 9.891], [-3.977, 0.452, 10.977], [-7.92, -4.702, 11.038], [-3.99, -4.42, 11.077], [-7.618, -0.318, 11.087], [-3.93, -7.302, 11.203], [-4.833, -1.851, 11.719], [-6.885, 1.31, 13.201], [-4.477, 1.697, 13.326], [-3.623, -5.769, 13.281], [-6.544, -1.23, 13.381], [-10.08, -4.023, 13.301], [-9.089, -1.456, 13.36], [-3.614, -0.652, 13.483], [-4.877, -3.466, 13.517], [-0.794, -0.896, 13.633], [-5.894, -6.532, 13.478], [-7.43, -3.751, 13.633], [-2.453, -2.842, 13.677], [-8.21, 0.057, 15.301], [-5.601, 0.253, 15.369], [-4.216, -7.056, 15.474], [-4.322, -2.086, 15.491], [-5.594, -4.783, 15.486], [-6.831, 2.541, 15.478], [-2.957, -4.432, 15.533], [-9.497, -2.744, 15.487], [-6.858, -2.342, 15.61], [-2.986, 0.535, 15.616], [-8.223, -5.003, 15.629], [-1.713, -1.679, 15.75], [-8.843, -1.382, 17.525], [-4.948, -3.387, 17.558], [-3.599, -5.683, 17.545], [-10.155, -4.013, 17.592], [-7.558, -3.678, 17.624], [-6.243, -5.978, 17.563], [-0.961, -0.397, 17.637], [-7.575, 1.226, 17.527], [-4.981, 1.534, 17.554], [-3.662, -0.789, 17.601], [-2.313, -3.099, 17.596], [-6.271, -1.03, 17.537], [-9.503, -2.7, 19.664], [-5.603, -4.682, 19.619], [-4.255, -7.004, 19.62], [-6.893, 2.524, 19.652], [-8.242, -4.991, 19.662], [-2.993, 0.557, 19.602], [-1.641, -1.757, 19.69], [-8.219, -0.102, 19.664], [-5.647, 0.248, 19.548], [-4.297, -2.068, 19.597], [-2.937, -4.361, 19.63], [-6.946, -2.365, 19.644], [-10.191, -4.001, 21.751], [-6.246, -5.969, 21.58], [-1.019, -0.475, 21.688], [-7.58, 1.206, 21.752], [-4.996, 1.569, 21.622], [-3.678, -0.787, 21.559], [-2.27, -3.052, 21.696], [-8.864, -1.447, 21.774], [-6.3, -1.092, 21.689], [-4.958, -3.433, 21.624], [-3.606, -5.683, 21.631], [-7.576, -3.699, 21.738]]}}, {"contact_face": "(211)", "contact_strains_percent": [1.5, -6.8], "area_angstrom2": 61.8, "formula": "As16Ga34P20V58", "electron_barrier_eV": 0.99, "hole_barrier_eV": 0.82, "interface_energy_J_per_m2": 0.01, "depth_of_the_deepest_atom_whose_bonding_differs_from_the_bulks_angstrom": 4.1, "k_mesh": [4, 4, 1], "largest_force_eV_per_angstrom": 0.112, "relaxation_settled": true, "thickest_mixed_layer_angstrom": 2.1, "contact_atoms": 58, "contact_atoms_over_3.6_angstrom_from_the_semiconductors": 26, "structure_from_the_learned_potential": {"lattice_angstrom": [[7.861, 0.0, 0.0], [0.0, 7.861, 0.0], [1.799, -1.942, 35.338]], "species": ["V", "V", "V", "V", "V", "V", "P", "P", "V", "V", "V", "V", "V", "V", "V", "V", "V", "V", "P", "P", "Ga", "Ga", "Ga", "Ga", "As", "As", "As", "As", "Ga", "Ga", "Ga", "Ga", "P", "P", "P", "P", "Ga", "Ga", "Ga", "Ga", "As", "As", "As", "As", "Ga", "Ga", "Ga", "Ga", "P", "P", "P", "P", "Ga", "Ga", "Ga", "Ga", "As", "As", "As", "As", "Ga", "Ga", "Ga", "Ga", "P", "P", "P", "P", "Ga", "Ga", "Ga", "Ga", "As", "As", "As", "As", "Ga", "Ga", "Ga", "Ga", "Ga", "Ga", "P", "P", "P", "P", "V", "V", "V", "V", "V", "V", "V", "V", "V", "V", "V", "V", "V", "V", "V", "V", "V", "V", "V", "V", "V", "V", "V", "V", "V", "V", "V", "V", "V", "V", "V", "V", "V", "V", "V", "V", "V", "V", "V", "V", "V", "V"], "cartesian_positions_angstrom": [[7.062, 2.019, -15.15], [7.063, 5.833, -15.15], [4.404, 5.91, -15.081], [1.788, 5.956, -15.044], [4.404, 1.942, -15.081], [1.786, 1.897, -15.044], [5.975, -0.005, -14.382], [0.82, 3.927, -14.268], [6.215, 3.927, -13.98], [3.529, 3.926, -13.831], [0.686, -0.003, -13.824], [3.556, -0.006, -13.765], [5.619, 1.815, -12.753], [5.627, 6.044, -12.751], [2.984, 5.931, -12.383], [2.978, 1.925, -12.387], [0.296, 2.221, -12.411], [0.299, 5.639, -12.412], [1.797, -0.005, -11.841], [6.646, 3.929, -11.677], [7.089, -0.003, -11.359], [4.367, 3.925, -11.413], [4.45, -0.004, -11.215], [1.766, 3.929, -11.375], [3.908, 5.881, -9.785], [3.9, 1.962, -9.786], [7.882, 1.881, -9.798], [0.03, 5.963, -9.798], [5.934, 5.873, -8.351], [5.926, 1.994, -8.352], [1.928, 1.9, -8.279], [1.933, 5.95, -8.279], [5.89, 0.002, -7.002], [5.89, 3.931, -6.976], [1.982, 7.856, -6.906], [1.961, 3.926, -6.985], [0.0, 0.0, -5.61], [7.861, 3.931, -5.61], [3.93, 7.862, -5.61], [3.93, 3.931, -5.61], [0.0, 1.965, -4.171], [0.0, 5.896, -4.171], [3.93, 1.965, -4.171], [3.93, 5.896, -4.171], [5.896, 1.965, -2.731], [5.896, 5.896, -2.731], [1.965, 1.965, -2.731], [1.965, 5.896, -2.731], [5.896, 0.0, -1.39], [5.896, 3.931, -1.39], [1.965, 7.862, -1.39], [1.965, 3.931, -1.39], [0.0, 0.0, -0.048], [7.861, 3.931, -0.048], [3.93, 7.862, -0.048], [3.93, 3.931, -0.048], [0.0, 1.965, 1.39], [0.0, 5.896, 1.39], [3.93, 1.965, 1.39], [3.93, 5.896, 1.39], [5.896, 1.965, 2.83], [5.896, 5.896, 2.83], [1.965, 1.965, 2.83], [1.965, 5.896, 2.83], [5.896, 0.0, 4.172], [5.896, 3.931, 4.172], [1.965, 7.862, 4.172], [1.965, 3.931, 4.172], [0.0, 0.0, 5.513], [7.861, 3.931, 5.513], [3.93, 7.862, 5.513], [3.93, 3.931, 5.513], [0.013, 1.965, 6.984], [0.012, 5.895, 6.984], [3.934, 1.973, 6.951], [3.932, 5.887, 6.952], [5.873, 1.926, 8.416], [5.872, 5.925, 8.416], [2.007, 5.893, 8.442], [2.009, 1.961, 8.441], [5.336, 7.857, 9.938], [2.553, 3.927, 10.017], [2.804, -0.004, 10.156], [5.075, 3.927, 10.322], [0.039, 3.926, 10.415], [7.764, 7.858, 10.563], [1.482, 6.005, 11.107], [1.483, 1.85, 11.105], [6.679, 5.844, 11.12], [6.679, 2.007, 11.123], [4.078, 5.934, 11.21], [4.077, 1.921, 11.209], [5.93, -0.002, 12.473], [3.308, 3.928, 12.489], [5.932, 3.927, 12.533], [3.286, 7.858, 12.541], [0.745, 3.928, 12.588], [0.657, -0.003, 12.714], [5.078, 1.961, 13.744], [5.079, 5.898, 13.737], [2.476, 1.97, 13.754], [2.47, 5.888, 13.76], [7.681, 1.979, 13.793], [7.682, 5.88, 13.791], [4.251, 3.933, 15.052], [4.245, 0.002, 15.066], [1.646, 3.933, 15.058], [1.637, 0.004, 15.098], [6.873, 3.93, 15.064], [6.851, 0.006, 15.086], [3.428, 1.976, 16.372], [3.415, 5.899, 16.362], [0.79, 1.977, 16.336], [0.792, 5.898, 16.351], [6.026, 1.978, 16.371], [6.014, 5.897, 16.337], [2.574, -0.01, 17.656], [2.576, 3.964, 17.652], [7.814, 0.024, 17.621], [7.819, 3.931, 17.616], [5.177, 0.019, 17.673], [5.177, 3.935, 17.676], [1.716, 5.911, 18.957], [1.77, 1.982, 18.816], [6.946, 5.911, 18.786], [6.968, 1.984, 18.94], [4.348, 5.911, 18.949], [4.352, 1.982, 19.002]]}, "structure_relaxed_in_r2scan": {"lattice_angstrom": [[7.861, 0.0, 0.0], [0.0, 7.861, 0.0], [1.879, -1.936, 35.223]], "species": ["V", "V", "V", "V", "V", "V", "P", "P", "V", "V", "V", "V", "V", "V", "V", "V", "V", "V", "P", "P", "Ga", "Ga", "Ga", "Ga", "As", "As", "As", "As", "Ga", "Ga", "Ga", "Ga", "P", "P", "P", "P", "Ga", "Ga", "Ga", "Ga", "As", "As", "As", "As", "Ga", "Ga", "Ga", "Ga", "P", "P", "P", "P", "Ga", "Ga", "Ga", "Ga", "As", "As", "As", "As", "Ga", "Ga", "Ga", "Ga", "P", "P", "P", "P", "Ga", "Ga", "Ga", "Ga", "As", "As", "As", "As", "Ga", "Ga", "Ga", "Ga", "Ga", "Ga", "P", "P", "P", "P", "V", "V", "V", "V", "V", "V", "V", "V", "V", "V", "V", "V", "V", "V", "V", "V", "V", "V", "V", "V", "V", "V", "V", "V", "V", "V", "V", "V", "V", "V", "V", "V", "V", "V", "V", "V", "V", "V", "V", "V", "V", "V"], "cartesian_positions_angstrom": [[7.068, 2.046, -15.152], [7.074, 5.813, -15.149], [4.396, 5.901, -15.046], [1.801, 5.989, -15.039], [4.392, 1.96, -15.052], [1.795, 1.873, -15.047], [6.008, -0.002, -14.425], [0.84, 3.931, -14.28], [6.227, 3.93, -13.985], [3.466, 3.931, -13.782], [0.559, -0.003, -13.76], [3.613, -0.0, -13.762], [5.776, 1.775, -12.82], [5.775, 6.084, -12.816], [3.124, 5.969, -12.333], [3.125, 1.892, -12.334], [0.481, 2.268, -12.409], [0.478, 5.589, -12.405], [1.838, -0.0, -11.87], [6.773, 3.927, -11.693], [7.183, -0.002, -11.228], [4.548, 3.93, -11.435], [4.612, -0.001, -11.168], [1.97, 3.93, -11.32], [3.892, 5.894, -9.769], [3.894, 1.966, -9.771], [7.93, 1.967, -9.805], [0.066, 5.892, -9.802], [5.935, 5.861, -8.366], [5.937, 2.003, -8.37], [1.952, 1.913, -8.262], [1.95, 5.947, -8.26], [5.9, 0.004, -7.012], [5.896, 3.929, -6.964], [1.971, 7.862, -6.898], [1.957, 3.929, -6.965], [0.0, 0.0, -5.61], [7.861, 3.931, -5.61], [3.93, 7.862, -5.61], [3.93, 3.931, -5.61], [0.0, 1.965, -4.171], [0.0, 5.896, -4.171], [3.93, 1.965, -4.171], [3.93, 5.896, -4.171], [5.896, 1.965, -2.731], [5.896, 5.896, -2.731], [1.965, 1.965, -2.731], [1.965, 5.896, -2.731], [5.896, 0.0, -1.39], [5.896, 3.931, -1.39], [1.965, 7.862, -1.39], [1.965, 3.931, -1.39], [0.0, 0.0, -0.048], [7.861, 3.931, -0.048], [3.93, 7.862, -0.048], [3.93, 3.931, -0.048], [0.0, 1.965, 1.39], [0.0, 5.896, 1.39], [3.93, 1.965, 1.39], [3.93, 5.896, 1.39], [5.896, 1.965, 2.83], [5.896, 5.896, 2.83], [1.965, 1.965, 2.83], [1.965, 5.896, 2.83], [5.896, 0.0, 4.172], [5.896, 3.931, 4.172], [1.965, 7.862, 4.172], [1.965, 3.931, 4.172], [0.0, 0.0, 5.513], [7.861, 3.931, 5.513], [3.93, 7.862, 5.513], [3.93, 3.931, 5.513], [-0.001, 1.966, 6.964], [0.003, 5.896, 6.962], [3.925, 1.977, 6.973], [3.928, 5.884, 6.974], [5.889, 2.014, 8.441], [5.896, 5.84, 8.44], [1.966, 5.921, 8.449], [1.964, 1.941, 8.448], [5.276, 7.857, 9.88], [2.525, 3.931, 10.019], [2.819, -0.004, 10.11], [5.018, 3.933, 10.312], [-0.025, 3.927, 10.361], [7.754, 7.855, 10.464], [1.465, 6.031, 11.092], [1.458, 1.825, 11.083], [6.643, 5.86, 11.076], [6.645, 1.992, 11.082], [4.049, 5.949, 11.258], [4.049, 1.913, 11.247], [5.917, -0.003, 12.439], [3.31, 3.929, 12.472], [5.945, 3.928, 12.508], [3.262, 7.864, 12.545], [0.741, 3.93, 12.537], [0.654, -0.004, 12.656], [5.094, 1.944, 13.714], [5.096, 5.914, 13.74], [2.479, 1.975, 13.737], [2.48, 5.889, 13.736], [7.707, 1.966, 13.769], [7.699, 5.887, 13.781], [4.272, 3.922, 15.004], [4.255, 0.027, 15.068], [1.663, 3.938, 14.991], [1.662, -0.001, 15.07], [6.898, 3.932, 15.013], [6.88, 0.007, 15.067], [3.461, 1.997, 16.32], [3.467, 5.905, 16.28], [0.834, 1.982, 16.244], [0.839, 5.898, 16.269], [6.058, 1.98, 16.301], [6.04, 5.908, 16.253], [2.645, -0.009, 17.552], [2.649, 3.984, 17.54], [7.874, 0.052, 17.533], [7.879, 3.924, 17.51], [5.235, 0.038, 17.602], [5.238, 3.94, 17.59], [1.797, 5.919, 18.829], [1.86, 1.999, 18.694], [7.007, 5.923, 18.655], [7.035, 1.998, 18.834], [4.432, 5.919, 18.813], [4.421, 1.998, 18.917]]}}], "notes_on_the_results": {"notes": ["in cells 1, 2 and 3 the two interfaces together are rich in the semiconductor's anions, as the search could choose among a face's endings and add atoms; a real contact with fewer to draw on could have another barrier", "in 2 of its 4 cells the two crystals have mixed, so the interface isn't abrupt: the barrier there is that of the mixed layer found, and not of the contact's own crystal and face, and the interface energy includes the heat of that reaction, as far as this thin cell and short search let it go", "the search could add or remove atoms at the chemical potentials given, as if from a reservoir, and the interface energy includes what that gained; had the two crystals been their only source, with pure elements left over or the alloy's proportions shifted, the same cells would give 0.18 J/m², or less if those elements reacted in turn", "along (001) this ordered alloy is a stack of pure planes, and the search tried only three of each face's four endings, so which parent compound's layer meets the contact, and a surplus of up to a plane, may come from that limit or from only a slight preference"]}, "run_times": ["structure search with the learned potential PET-MAD, 8 runs (99 to 214 atoms): 584 to 961 s each on 16 vCPUs (AMD EPYC).", "r²SCAN relaxation in our DFT code, 3 runs (128 to 172 atoms): 300 to 1,059 s each on 16 vCPUs (AMD EPYC, Intel Xeon).", "r²SCAN single point in our DFT code (162 atoms): 798 s on 60 vCPUs (Intel Xeon).", "r²SCAN relaxation in our DFT code (214 atoms): 654 s on 60 vCPUs (AMD EPYC).", "r²SCAN single point in our DFT code, 2 runs (172 to 214 atoms): 214 to 263 s each on 60 vCPUs (AMD EPYC, Intel Xeon).", "r²SCAN single point in our DFT code (128 atoms): 239 s on 16 vCPUs (Intel Xeon)."]}